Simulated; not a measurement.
{"formula": "W3MoSe4S4", "space_group": "P3m1", "property": "second-order optical susceptibility", "method": {"name": "r²SCAN perturbation theory to third order, for the electrons at low frequency with the ions held, on the structure from r²SCAN+rVV10", "program": "The DFT code, with our own scripts for the figures over directions", "known_error": "In our tests on CdTe, ZnGeP₂, GaAs and ZnO, whose gaps in r²SCAN are under 1.5 eV, the largest entries were 1.2, 1.2, 1.35 and 3.2 times those measured with infrared light (ZnO's by Zu et al., arXiv:2304.14532), and a smaller entry was far rougher."}, "notes": ["The response has local fields but no excitons, and keeps r²SCAN's own gap, which is about 1.2 eV on its k-mesh, though a mesh can miss the band edges.", "d is half of χ⁽²⁾, in Voigt's notation with x along a and z along c. Symmetry, and Kleinman's at low frequency, gives the entries that aren't listed, and all change sign in the inverted crystal.", "A powder's d is Kurtz and Perry's root mean square over orientations, which ignores phase matching. The largest d is a size, without its sign.", "The values leave out spin–orbit coupling.", "The remaining notes are on the crystal's structure and ground state.", "With spin–orbit coupling a gap in r²SCAN+rVV10 is usually too narrow, so it needn't be nearer the real one than the gap without."], "caution": "The crystal's structure or ground state is in some doubt; see the notes after the results.", "structure": {"cell": {"a": 3.232, "c": 25.643}, "sites": [["W", "1a", 0, 0, 0], ["W", "1a", 0, 0, 0.4918], ["W", "1b", "1/3", "2/3", 0.2501], ["Mo", "1b", "1/3", "2/3", 0.7416], ["Se", "1a", 0, 0, 0.6759], ["Se", "1a", 0, 0, 0.8072], ["Se", "1b", "1/3", "2/3", 0.0659], ["Se", "1b", "1/3", "2/3", 0.9341], ["S", "1a", 0, 0, 0.1899], ["S", "1a", 0, 0, 0.3102], ["S", "1b", "1/3", "2/3", 0.4316], ["S", "1b", "1/3", "2/3", 0.5519]], "relaxed_in": "r²SCAN+rVV10", "starting_structure": "a calculated one from the Alexandria database"}, "values": {"powder_d_pm_per_V": 3.43, "largest_d_with_pump_and_harmonic_polarised_alike_pm_per_V": 4.91, "light_polarised_for_that_d": "at θ = 85° from z and φ = 30° from x", "d_pm_per_V": {"d22": -4.85, "d33": 1.15, "d31": 0.43}, "refractive_indices_for_light_polarised": {"across c": 3.788, "along c": 2.442}, "miller_ratio_pm_per_V": 0.003}, "ground_state": {"method": "r²SCAN+rVV10", "program": "dft", "energy_above_hull_meV_per_atom": 14, "magnetic_order": "none"}, "notes_on_the_results": {"notes": ["Miller's ratio is the powder's d over the cube of the mean linear susceptibility. The run bounds its own numerical error at 0.01 pm/V in an entry of d.", "The remaining notes are on the crystal's structure and ground state.", "The crystal's relaxation moved far from the starting structure.", "At its size, the gap in r²SCAN+rVV10 is typically 20 to 40% too narrow, by our tests, and can be under half the real one."]}, "run_times": {"this_property": ["r²SCAN DFPT Raman tensors and χ⁽²⁾ with their ground state (12 atoms, 49 k-points, 392-point k-mesh for the density and further k-points of its own for the field's response): 7.9 min on 16 vCPUs (Intel Xeon)."]}}